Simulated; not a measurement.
{"formula": "SiAs2", "space_group": "Pa-3", "property": "the band gap in LAK, TASK, mTASK or HLE17, semilocal stand-ins for a hybrid", "method": {"name": "a meta-GGA made for gaps, starting from the crystal as relaxed in r²SCAN", "program": "VASP 6.6.1", "settings": {"functional": "HLE17"}, "run_in": "HLE17", "in_general": "Each meta-GGA is self-consistent on the ground state's structure and magnetic order, without spin–orbit coupling. Against measured gaps, our mean signed errors for s–p semiconductors and for insulators over 4.5 eV were: TASK +0.1 and −0.5 eV, mTASK +0.4 and +0.5, LAK −0.2 and −2.4, HLE17 −0.3 and −1.7, and r²SCAN −0.6 and −2.5. All were low for oxides with empty d shells, and TASK averaged −0.7 in oxides and fluorides. VASP gives the levels, and our own scripts find the band edges. Any check in GPAW calls Libxc through a wrapper of our own for LAK and HLE17, and makes some of its PAW files afresh.", "caveats": ["HLE17's authors scaled its exchange and correlation empirically, partly to match semiconductors' measured band gaps, and this crystal may have been among those used."]}, "structure": {"cell": {"a": 6.055}, "sites": [["Si", "4a", 0, 0, 0], ["As", "8c", 0.3853, 0.3853, 0.3853]], "relaxed_in": "r²SCAN", "starting_structure": "a calculated one from the Materials Project"}, "values": {"band_gap_in_HLE17_in_eV": 0, "excess_of_the_least_direct_gap_over_the_band_gap_in_HLE17_in_eV": null}, "notes_on_the_results": {"notes": ["Band gap in HLE17, by VASP, on the structure that r²SCAN gave: none, as the valence and conduction bands overlap, by at least 0.50 eV. The valence bands' top is at X, and the conduction bands' bottom at R.", "Band gap in r²SCAN itself, by our DFT code in the ground state: none, so it is a metal."]}, "run_times": {"this_calculation": ["VASP, HLE17 ground state and band-edge search (12 atoms, 5×5×5 k-mesh): 4.7 min on 16 vCPUs (AMD EPYC)."]}}